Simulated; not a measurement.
{"formula": "LaVO4", "space_group": "P2_1/c", "property": "the optical frequencies, with the atoms that move in each", "method": {"name": "lattice dynamics at Γ, starting from the crystal as relaxed in r²SCAN0", "program": "our DFT code", "run_in": "r²SCAN0", "as_run": ["Our DFT code calculated the vibrations at Γ by perturbation theory in r²SCAN0, for the relaxed crystal. The force constants come from a coarser k-mesh than usual, and are corrected by the change that r²SCAN shows between the two."], "in_general": "The harmonic frequencies at the zone centre of the primitive cell are calculated in the ground state's own method and magnetic order, for a metal or an insulator. They leave out the longitudinal shift, anharmonicity and the rest of the zone, so they can't show that a crystal is stable. Against 15 or more crystals' measurements, r²SCAN's and HSE06's highest frequency was typically 2 or 3% off, more if soft. Our DFT code gives the force constants, or VASP the forces on displaced atoms, from which our own scripts take them. The scripts impose the crystal's symmetry and the acoustic sum rule, and find the modes."}, "notes": ["Our DFT code calculated the vibrations at Γ by perturbation theory in r²SCAN0, for the relaxed crystal. The force constants come from a coarser k-mesh than usual, and are corrected by the change that r²SCAN shows between the two."], "values": {"lowest_optical_vibration_at_Γ_in_cm⁻¹": 70, "highest_vibration_at_Γ_without_the_longitudinal_shift_in_cm⁻¹": 939}, "structure": {"cell": {"a": 6.695, "b": 7.253, "c": 8.367, "beta": 125.76}, "sites": [["La", "4e", 0.1762, 0.1563, 0.2786], ["V", "4e", 0.3136, 0.6647, 0.1988], ["O", "4e", 0.1125, 0.6574, 0.6146], ["O", "4e", 0.1822, 0.0011, 0.7532], ["O", "4e", 0.3422, 0.6056, 0.0193], ["O", "4e", 0.3932, 0.2194, 0.1191]], "relaxed_in": "r²SCAN0", "starting_structure": "a measured one from the Crystallography Open Database"}, "notes_on_the_results": {"notes": ["Optical vibrations at Γ in cm⁻¹, each with the element that has the largest share of its kinetic energy: 70 (72% La), 75 (77% La), 83 (77% La), 93 (73% La), 96 (62% La), 105 (51% O), 108 (81% La), 109 (86% La), 121 (76% La), 128 (67% O), 133 (71% La), 136 (61% O), 143 (62% O), 150 (62% O), 161 (47% O), 161 (54% O), 161 (91% O), 162 (67% O), 173 (45% O), 174 (38% O), 176 (41% O), 192 (49% O), 197 (78% O), 204 (82% O), 208 (55% O), 228 (86% O), 233 (71% O), 235 (77% O), 235 (86% O), 247 (80% O), 258 (80% O), 262 (97% O), 266 (94% O), 307 (88% O), 312 (93% O), 321 (82% O), 326 (94% O), 344 (85% O), 348 (94% O), 365 (95% O), 374 (87% O), 385 (95% O), 385 (95% O), 405 (96% O), 412 (86% O), 413 (89% O), 419 (90% O), 443 (81% O), 445 (94% O), 453 (72% O), 458 (93% O), 459 (77% O), 500 (81% O), 803 (65% O), 807 (63% O), 809 (66% O), 830 (64% O), 830 (63% O), 832 (67% O), 853 (68% O), 858 (71% O), 876 (68% O), 885 (72% O), 888 (67% O), 908 (81% O), 916 (99% O), 928 (92% O), 929 (99% O), 939 (85% O). In a polar crystal these are the transverse frequencies.", "Each element's frequency in cm⁻¹, if one of its atoms moved in every primitive cell, all in step, with the other atoms held, as a root mean square over sites and directions: La 133, V 539 and O 512. The root mean square of all the frequencies at Γ, with the three acoustic ones as zero, is 475 cm⁻¹."]}, "run_times": {"this_calculation": ["Our DFT code, r²SCAN0 DFPT Γ-point phonons with their ground state (24 atoms, 12 k-points): 37 min on 16 vCPUs (AMD EPYC).", "Our DFT code, r²SCAN DFPT Γ-point phonons with their ground state, 2 runs (24 atoms): 20 s (12 k-points) and 69 s (36 k-points) on 16 vCPUs (AMD EPYC).", "Together these used 10 vCPU-hours."]}}